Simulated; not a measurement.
{"step": "CH3N(C)CH2CH(CH3)O* + O* → CH3N(C)CH2CH(CH2)O* + OH*", "face": "Ni(111)", "about": "Part of a network of reactions for the thermal atomic layer deposition of Ni on itself. The slab was cut from the crystal at rev-vdW-DF2's lattice (a = 3.497 Å), and is 6.1 Å thick, with its lowest 50% of atoms held. It's a magnet in rev-vdW-DF2, with up to 0.7 μB on an atom, and the learned potentials that proposed its structures take no spin. In rev-vdW-DF2's tests of this slab with Cl, CO and an adatom, a finer k-mesh than the energies' moved an energy of adsorption by up to 0.01 eV (0.8%), a wider cell (where the site was the same) by 0.007 eV (0.4%), and more held layers by 0.01 eV (0.6%), where the percentages are of those energies' mean size. r²SCAN+rVV10 makes the clean slab a stronger magnet than rev-vdW-DF2 does (0.81 μB an atom against 0.65), and can stand apart on it: counted from CH₄ and H₂, it puts a C atom 0.48 eV higher, against at most 0.13 on the pure metals without spin.", "method": "Plane-wave PAW DFT in our DFT code. rev-vdW-DF2 made the structures and vibrations, from starts that learned potentials proposed, and r²SCAN+rVV10, optB88-vdW and RPBE are single points on those structures. optB88-vdW is close kin to rev-vdW-DF2, so their agreement shows little, and RPBE has no dispersion, so it binds large fragments too weakly. A star marks what is adsorbed. Each fragment is alone in its cell on a clean face, where a film that grows is crowded and rough. Energies are electronic, with no zero-point energy unless they say so. The slab is Ni64, with its lowest 32 atoms held, in a cell of 0.85 nm² by 22.5 Å, with a dipole correction. Its k-mesh is 2×2 shifted for structures and 3×3 shifted for energies, which are extrapolated from a Gaussian smearing of 0.2 eV. Each energy had a search for lower electronic states. rev-vdW-DF2's also tested for a magnet, and the other methods have spin only where it found one. Wavenumbers are with the slab held still, so by the reduced mass the stretch of a bond to one of its atoms is too low, by up to about half where that atom is much the lighter. Reactants and products are each at their lowest found, and apart, from runs that aren't among those timed here. Atoms count as bonded within 1.22 times the sum of their covalent radii plus 0.1 Å, and hollows of different stacking aren't told apart.", "search": "The learned potential PET-MAD began 18 scans and 40 guesses with the bonds half made, and refined the lowest, which it also tried at 24 other places. Another learned potential climbed from 32 copies of the lowest tops. DFT tried 4 of the lowest paths, and a lower one may exist. Moves between sites and conformers are taken to be faster than the step. One calculator jumped between all these structures, which is the likely cause of any warning on its trajectory's energy.", "known_errors": ["Against 15 barriers of small molecules on Ru, Rh, Ir and NiAl, derived from measurements (three are those of functionals that match molecular beams, one of them RPBE), the mean absolute error was 0.41 eV (46% of the mean size) in rev-vdW-DF2, 0.50 (55%) in r²SCAN+rVV10, 0.35 (39%) in optB88-vdW and 0.16 (18%) in RPBE. On average rev-vdW-DF2 put the 7 from the gas 0.56 eV (77%) too low, the 5 splittings on the surface 0.29 eV (31%) too low and the 3 recombinations 0.28 eV (22%) too high. In rev-vdW-DF2, 29 differences between them of over 0.2 eV (0.87 on average) were 58% off, and 86% had the right sign. So rev-vdW-DF2 missed our pass mark (0.2 eV and 25%, with differences under 50% off and 85% right in sign). RPBE met it. Trends between faces are barely tested. No measured case had a halogen, a precursor or a large ligand, or was on Mo or a silicide.", "A random 162 steps were searched again on PET-MAD alone, about three times as hard and from another seed. In rev-vdW-DF2 its top was over 0.1 eV lower (about 14% of a typical barrier) in 24, and that much higher in 11. Only 10 of the lower ones were converged saddles that lead to the products, and those were at most 0.5 eV lower.", "As a test of the program alone, VASP made r²SCAN+rVV10 single points on the same structures for 1099 steps of smaller fragments without spin. Its barriers differed from our DFT code's by a mean 0.004 eV (0.6% of their mean size), and by at most 0.03."], "outcome": "The top is a saddle that was converged on DFT's forces, with a negative curvature along its mode. DFT relaxations from its two sides gave the structures before and after it. Those could stop at 0.05 eV/Å, so either may be a shelf and no true minimum.", "top_above_the_reactants_eV": {"rev-vdW-DF2": 1.9, "r²SCAN+rVV10": 1.72, "optB88-vdW": 1.96, "RPBE": 2.14, "range": "0.42 eV, 22% of their mean size (0.24 eV without RPBE)"}, "reaction_energy_eV": {"rev-vdW-DF2": 0.81, "r²SCAN+rVV10": 0.66, "optB88-vdW": 0.84, "RPBE": 1.0, "range": "0.34 eV, 41% of their mean size (0.18 eV without RPBE)", "signs": "agree"}, "rates": {"about": "By transition-state theory, at kT/h over the highest in free energy of the top and the two sides, with no tunnelling, diffusion or count of equivalent paths. Where two fragments meet, a constant is per site, and is to be multiplied by both coverages. The adsorbate's atoms vibrate harmonically on a rigid slab, with imaginary modes and those under 50 cm⁻¹ raised to that, which understates the entropy of what is loosely bound.", "°C": [200, 300, 400], "forward": {"rev-vdW-DF2_zero_point_change_to_the_top_eV": -0.18, "rev-vdW-DF2_prefactor_over_the_top_at_300_°C_per_s": "4.0e+12", "log10_rate_constant_per_s": {"rev-vdW-DF2": [-5.8, -2.5, -0.2], "r²SCAN+rVV10": [-3.9, -1.0, 1.1], "optB88-vdW": [-6.5, -3.1, -0.7], "RPBE": [-8.3, -4.6, -2.0], "range": [4.4, 3.6, 3.1], "range_without_RPBE": [2.6, 2.1, 1.8]}}, "backward": {"rev-vdW-DF2_zero_point_change_to_the_top_eV": -0.12, "rev-vdW-DF2_prefactor_over_the_top_at_300_°C_per_s": "3.7e+12", "log10_rate_constant_per_s": {"rev-vdW-DF2": [2.1, 3.9, 5.2], "r²SCAN+rVV10": [2.5, 4.3, 5.5], "optB88-vdW": [1.8, 3.7, 5.0], "RPBE": [1.7, 3.6, 4.9], "range": [0.8, 0.7, 0.6], "range_without_RPBE": [0.7, 0.6, 0.5]}}}, "in_rev-vdW-DF2": {"apart": {"CH3N(C)CH2CH(CH3)O*": "C to 3 Ni; O to 3 Ni", "O*": "O to 3 Ni", "CH3N(C)CH2CH(CH2)O*": "C to 3 Ni; C to 1 Ni; O to 2 Ni", "OH*": "O to 3 Ni"}, "along_the_path": {"before": {"eV_against_the_top_on_the_structures_mesh": -1.92, "parting_C12–H15_Å": 1.1, "forming_H15–O17_Å": 2.63, "bonded": "C to 3 Ni; O to 3 Ni (×2)"}, "top": {"eV_against_the_top_on_the_structures_mesh": 0.0, "parting_C12–H15_Å": 1.52, "forming_H15–O17_Å": 1.16, "bonded": "C to 3 Ni; O to 3 Ni (×2)"}, "after": {"eV_against_the_top_on_the_structures_mesh": -0.8, "parting_C12–H15_Å": 3.22, "forming_H15–O17_Å": 0.97, "bonded": "C to 3 Ni; C to 1 Ni; O to 3 Ni (×2)"}}, "at_the_top": {"bonds_to_the_slab_Å": {"C1–Ni(s)": [1.84, 1.87, 1.87], "O16–Ni(s)": [1.94, 1.96, 2.04], "O17–Ni(s)": [1.87, 1.89, 2.13]}, "own_bonds_Å": {"C1–N2": 1.34, "N2–C3": 1.46, "N2–C7": 1.47, "C7–C10": 1.54, "C10–C12": 1.52, "C10–O16": 1.45, "H15–O17": 1.16}, "bader_charge_e": -1.54, "bader_charges_e": {"C1": 0.12, "N2": -1.1, "C3": 0.33, "C7": 0.33, "C10": 0.47, "C12": -0.27, "O16": -1.03, "O17": -1.0}, "work_function_eV": {"clean": 5.33, "with_it": 3.83}, "d_band_centre_of_the_bonded_atoms_when_clean_eV": -1.46, "moment_of_the_cell_μB": {"clean": 41.45, "with_it": 40.41}, "largest_move_of_a_slab_atom_Å": 0.2, "wavenumbers_cm-1": "1120i 65 112 121 148 172 218 250 280 296 331 343 363 412 444 460 485 518 598 627 717 789 840 899 924 991 1032 1078 1082 1086 1136 1165 1225 1252 1271 1311 1364 1388 1403 1421 1432 1471 1491 2872 2891 2917 2923 2969 2987 3003 3027", "structure_Å": "C1 0.00 0.00 1.23; N2 -0.12 0.02 2.56; C3 0.43 1.11 3.36; H4 1.28 1.54 2.81; H5 -0.32 1.91 3.52; H6 0.77 0.73 4.33; C7 -1.09 -0.89 3.18; H8 -1.10 -0.70 4.27; H9 -0.76 -1.93 3.02; C10 -2.52 -0.74 2.63; H11 -3.18 -1.33 3.29; C12 -3.02 0.69 2.51; H13 -4.12 0.69 2.46; H14 -2.74 1.24 3.43; H15 -2.58 2.01 1.88; O16 -2.58 -1.40 1.34; O17 -2.50 3.05 1.38; Ni(s) -1.22 -0.80 0.07; Ni(s) 1.23 -0.79 0.06; Ni(s) 0.02 1.38 0.02; Ni(s) -2.52 -3.00 0.07; Ni(s) -3.83 -0.80 -0.02; Ni(s) -3.79 3.52 0.08; Ni(s) -2.56 1.29 0.18; Ni(s) -1.23 3.51 0.09"}}, "run_times": ["a search for a fragment's poses with the learned potential PET-MAD (80 atoms): 576 s on 16 vCPUs (Intel Xeon).", "a search for a step's saddles with the learned potential PET-MAD (81 atoms): 2,025 s on 16 vCPUs (AMD EPYC).", "rev-vdW-DF2 search for a saddle and its ends in our DFT code, with the learned potential PET-MAD choosing the steps, 2 runs (81 atoms): 774 to 3,326 s each on 16 vCPUs (AMD EPYC).", "rev-vdW-DF2 relaxation of a slab in our DFT code (64 atoms): 78 s on 16 vCPUs (AMD EPYC).", "rev-vdW-DF2 single point on a slab in our DFT code, with a search for lower electronic states, 3 runs (64 to 81 atoms): 145 to 312 s each on 16 vCPUs (AMD EPYC, Intel Xeon).", "r²SCAN+rVV10 single point on a slab in our DFT code, with a search for lower electronic states, 2 runs (64 to 81 atoms): 481 to 550 s each on 16 vCPUs (AMD EPYC, Intel Xeon).", "optB88-vdW single point on a slab in our DFT code, with a search for lower electronic states, 2 runs (64 to 81 atoms): 158 to 319 s each on 16 vCPUs (AMD EPYC).", "RPBE single point on a slab in our DFT code, with a search for lower electronic states, 2 runs (64 to 81 atoms): 159 to 316 s each on 16 vCPUs (AMD EPYC, Intel Xeon).", "searches for saddles and their ends with a learned potential, and not DFT (81 atoms): 20 s on one shared H100.", "rev-vdW-DF2 force constants of an adsorbate by finite differences in our DFT code, 3 runs (81 atoms): 842 to 1,026 s each on 16 vCPUs (AMD EPYC)."]}